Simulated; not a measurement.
{"series": "A film of polar (Pca2₁) Hf₀.₅Zr₀.₅O₂, at the polar bulk's lattice, between Ir(111) electrodes", "what_changes": "the film's orientation", "about": "These values are gathered from the members' own records, and the series may have further members that aren't given here. A pair of members is compared in the methods that have both. The methods disagree on it if two put it in opposite orders, each by more than any stated margin, and it's otherwise too close to tell if one is within that margin. Signs are counted likewise. A percentage is null where the mean size is within the margin. Agreement between methods doesn't show that they're right.", "quantities": [{"quantity": "the electron barrier at the top electrode, with the polarisation pointing towards it, with HSE06's band edges, in eV", "methods_and_checks": ["Each is a shorted, periodic stack at 0 K, relaxed in r²SCAN+rVV10 in VASP from one domain, with interfaces that the learned potential PET-MAD proposed. The other methods are single points on that structure. The electrodes are strained onto the film, by amounts and in cells that can differ between members. An alloy is one ordered arrangement. A stack with an electrode of pure Fe, Co or Ni has collinear spin, and any other has no spin, even if it's magnetic. A barrier is the distance from the Fermi level to the film's band edge, extrapolated to its outermost cations along the straight line of the electrostatic potential at its middle's atoms, whose slope is the field. In a polar (001) fluorite that line is fitted with a tail from each face, which falls to 31% a plane, so its field is the one that the middle would have without the faces' distortions. The values with HSE06's edges are r²SCAN+rVV10's, moved by HSE06's shift of the edge in the film's bulk, so for one bulk their changes are r²SCAN+rVV10's own. These ideal interfaces miss our marks against measured ones, which are rough, oxidised and full of defects. Our 52 barriers with HSE06's edges are a mean of 0.6 eV (28%) off, counting three that we couldn't calculate as wholly wrong, and their changes between electrodes 0.47 eV (94%), with 71% of signs right. In GaN the Fermi level always came out too near the valence band, by up to 1.2 eV. In our own tests, HSE06 in the whole stack differed from its edges alone by a mean of 0.15 eV, and by up to 0.7 (25%). An electrode twice as thick moved two stacks' barriers by up to 0.07 eV (3%), and Quantum ESPRESSO matched VASP's PBEsol barriers to a mean of 0.01 eV (under 1%). Faces of nearly the same energy can have very different barriers, and the search can miss a lower one. Between HfO₂, Hf₀.₅Zr₀.₅O₂ and ZrO₂ on one electrode, beyond the usual shift between those films, 30% of the barriers differed by over 0.25 eV (14% of their mean), and the worst by 2.5 eV, which can reverse the change on switching. So such a difference may come from the face that was found, and not from the film or electrode."], "members": [{"member": "(001), 8 cation planes thick", "note": "Its cell has 79 Å², with an electrode strained by up to 7%. The film is reconstructed at the face that the polarisation points towards, which can move a barrier by several tenths of an eV.", "HSE06's edges on r²SCAN+rVV10's line-up": 3.62}, {"member": "(111), 6 cation planes thick", "note": "Its cell has 45 Å², with an electrode strained by up to 2%.", "HSE06's edges on r²SCAN+rVV10's line-up": 2.7}]}, {"quantity": "the electron barrier at the top electrode, with the polarisation pointing towards it, in eV", "methods_and_checks": ["Each is a shorted, periodic stack at 0 K, relaxed in r²SCAN+rVV10 in VASP from one domain, with interfaces that the learned potential PET-MAD proposed. The other methods are single points on that structure. The electrodes are strained onto the film, by amounts and in cells that can differ between members. An alloy is one ordered arrangement. A stack with an electrode of pure Fe, Co or Ni has collinear spin, and any other has no spin, even if it's magnetic. A barrier is the distance from the Fermi level to the film's band edge, extrapolated to its outermost cations along the straight line of the electrostatic potential at its middle's atoms, whose slope is the field. In a polar (001) fluorite that line is fitted with a tail from each face, which falls to 31% a plane, so its field is the one that the middle would have without the faces' distortions. These ideal interfaces miss our marks against measured ones, which are rough, oxidised and full of defects. Our 52 barriers with HSE06's edges are a mean of 0.6 eV (28%) off, counting three that we couldn't calculate as wholly wrong, and their changes between electrodes 0.47 eV (94%), with 71% of signs right. In GaN the Fermi level always came out too near the valence band, by up to 1.2 eV. In our own tests, HSE06 in the whole stack differed from its edges alone by a mean of 0.15 eV, and by up to 0.7 (25%). An electrode twice as thick moved two stacks' barriers by up to 0.07 eV (3%), and Quantum ESPRESSO matched VASP's PBEsol barriers to a mean of 0.01 eV (under 1%). Faces of nearly the same energy can have very different barriers, and the search can miss a lower one. Between HfO₂, Hf₀.₅Zr₀.₅O₂ and ZrO₂ on one electrode, beyond the usual shift between those films, 30% of the barriers differed by over 0.25 eV (14% of their mean), and the worst by 2.5 eV, which can reverse the change on switching. So such a difference may come from the face that was found, and not from the film or electrode."], "members": [{"member": "(001), 8 cation planes thick", "note": "Its cell has 79 Å², with an electrode strained by up to 7%. The film is reconstructed at the face that the polarisation points towards, which can move a barrier by several tenths of an eV.", "r²SCAN+rVV10": 3.2, "PBEsol": 2.83, "LDA": 2.76, "RPBE": 2.91, "TASK": 3.7}, {"member": "(111), 6 cation planes thick", "note": "Its cell has 45 Å², with an electrode strained by up to 2%.", "r²SCAN+rVV10": 2.28, "PBEsol": 1.97, "LDA": 1.91, "RPBE": 2.04, "TASK": 2.71}], "agreement": {"margin": 0.05, "all methods": {"on_each_member's_sign": {"agree": 2, "disagree": 0}, "on_each_pair's_order": {"agree": 1, "disagree": 0}}, "PBEsol against r²SCAN+rVV10": {"on_each_member's_sign": {"agree": 2, "disagree": 0}, "on_each_pair's_order": {"agree": 1, "disagree": 0}, "mean_difference": -0.34, "mean_absolute_difference_as_percent_of_the_mean_size": 12.4, "mean_absolute_difference_in_changes_between_members_as_percent_of_their_mean_size": 6.5}, "LDA against r²SCAN+rVV10": {"on_each_member's_sign": {"agree": 2, "disagree": 0}, "on_each_pair's_order": {"agree": 1, "disagree": 0}, "mean_difference": -0.405, "mean_absolute_difference_as_percent_of_the_mean_size": 14.8, "mean_absolute_difference_in_changes_between_members_as_percent_of_their_mean_size": 7.6}, "RPBE against r²SCAN+rVV10": {"on_each_member's_sign": {"agree": 2, "disagree": 0}, "on_each_pair's_order": {"agree": 1, "disagree": 0}, "mean_difference": -0.265, "mean_absolute_difference_as_percent_of_the_mean_size": 9.7, "mean_absolute_difference_in_changes_between_members_as_percent_of_their_mean_size": 5.4}, "TASK against r²SCAN+rVV10": {"on_each_member's_sign": {"agree": 2, "disagree": 0}, "on_each_pair's_order": {"agree": 1, "disagree": 0}, "mean_difference": 0.465, "mean_absolute_difference_as_percent_of_the_mean_size": 17.0, "mean_absolute_difference_in_changes_between_members_as_percent_of_their_mean_size": 7.6}}}, {"quantity": "the electron barrier at the top electrode, with the polarisation pointing away from it, with HSE06's band edges, in eV", "methods_and_checks": ["Each is a shorted, periodic stack at 0 K, relaxed in r²SCAN+rVV10 in VASP from one domain, with interfaces that the learned potential PET-MAD proposed. The other methods are single points on that structure. The electrodes are strained onto the film, by amounts and in cells that can differ between members. An alloy is one ordered arrangement. A stack with an electrode of pure Fe, Co or Ni has collinear spin, and any other has no spin, even if it's magnetic. A barrier is the distance from the Fermi level to the film's band edge, extrapolated to its outermost cations along the straight line of the electrostatic potential at its middle's atoms, whose slope is the field. In a polar (001) fluorite that line is fitted with a tail from each face, which falls to 31% a plane, so its field is the one that the middle would have without the faces' distortions. The values with HSE06's edges are r²SCAN+rVV10's, moved by HSE06's shift of the edge in the film's bulk, so for one bulk their changes are r²SCAN+rVV10's own. These ideal interfaces miss our marks against measured ones, which are rough, oxidised and full of defects. Our 52 barriers with HSE06's edges are a mean of 0.6 eV (28%) off, counting three that we couldn't calculate as wholly wrong, and their changes between electrodes 0.47 eV (94%), with 71% of signs right. In GaN the Fermi level always came out too near the valence band, by up to 1.2 eV. In our own tests, HSE06 in the whole stack differed from its edges alone by a mean of 0.15 eV, and by up to 0.7 (25%). An electrode twice as thick moved two stacks' barriers by up to 0.07 eV (3%), and Quantum ESPRESSO matched VASP's PBEsol barriers to a mean of 0.01 eV (under 1%). Faces of nearly the same energy can have very different barriers, and the search can miss a lower one. Between HfO₂, Hf₀.₅Zr₀.₅O₂ and ZrO₂ on one electrode, beyond the usual shift between those films, 30% of the barriers differed by over 0.25 eV (14% of their mean), and the worst by 2.5 eV, which can reverse the change on switching. So such a difference may come from the face that was found, and not from the film or electrode."], "members": [{"member": "(001), 8 cation planes thick", "note": "Its cell has 79 Å², with an electrode strained by up to 7%. The film is reconstructed at the face that the polarisation points towards, which can move a barrier by several tenths of an eV.", "HSE06's edges on r²SCAN+rVV10's line-up": 3.17}, {"member": "(111), 6 cation planes thick", "note": "Its cell has 45 Å², with an electrode strained by up to 2%.", "HSE06's edges on r²SCAN+rVV10's line-up": 2.56}]}, {"quantity": "the electron barrier at the top electrode, with the polarisation pointing away from it, in eV", "methods_and_checks": ["Each is a shorted, periodic stack at 0 K, relaxed in r²SCAN+rVV10 in VASP from one domain, with interfaces that the learned potential PET-MAD proposed. The other methods are single points on that structure. The electrodes are strained onto the film, by amounts and in cells that can differ between members. An alloy is one ordered arrangement. A stack with an electrode of pure Fe, Co or Ni has collinear spin, and any other has no spin, even if it's magnetic. A barrier is the distance from the Fermi level to the film's band edge, extrapolated to its outermost cations along the straight line of the electrostatic potential at its middle's atoms, whose slope is the field. In a polar (001) fluorite that line is fitted with a tail from each face, which falls to 31% a plane, so its field is the one that the middle would have without the faces' distortions. These ideal interfaces miss our marks against measured ones, which are rough, oxidised and full of defects. Our 52 barriers with HSE06's edges are a mean of 0.6 eV (28%) off, counting three that we couldn't calculate as wholly wrong, and their changes between electrodes 0.47 eV (94%), with 71% of signs right. In GaN the Fermi level always came out too near the valence band, by up to 1.2 eV. In our own tests, HSE06 in the whole stack differed from its edges alone by a mean of 0.15 eV, and by up to 0.7 (25%). An electrode twice as thick moved two stacks' barriers by up to 0.07 eV (3%), and Quantum ESPRESSO matched VASP's PBEsol barriers to a mean of 0.01 eV (under 1%). Faces of nearly the same energy can have very different barriers, and the search can miss a lower one. Between HfO₂, Hf₀.₅Zr₀.₅O₂ and ZrO₂ on one electrode, beyond the usual shift between those films, 30% of the barriers differed by over 0.25 eV (14% of their mean), and the worst by 2.5 eV, which can reverse the change on switching. So such a difference may come from the face that was found, and not from the film or electrode."], "members": [{"member": "(001), 8 cation planes thick", "note": "Its cell has 79 Å², with an electrode strained by up to 7%. The film is reconstructed at the face that the polarisation points towards, which can move a barrier by several tenths of an eV.", "r²SCAN+rVV10": 2.75, "PBEsol": 2.39, "LDA": 2.33, "RPBE": 2.46, "TASK": 3.21}, {"member": "(111), 6 cation planes thick", "note": "Its cell has 45 Å², with an electrode strained by up to 2%.", "r²SCAN+rVV10": 2.14, "PBEsol": 1.84, "LDA": 1.78, "RPBE": 1.9, "TASK": 2.57}], "agreement": {"margin": 0.05, "all methods": {"on_each_member's_sign": {"agree": 2, "disagree": 0}, "on_each_pair's_order": {"agree": 1, "disagree": 0}}, "PBEsol against r²SCAN+rVV10": {"on_each_member's_sign": {"agree": 2, "disagree": 0}, "on_each_pair's_order": {"agree": 1, "disagree": 0}, "mean_difference": -0.33, "mean_absolute_difference_as_percent_of_the_mean_size": 13.5, "mean_absolute_difference_in_changes_between_members_as_percent_of_their_mean_size": 9.8}, "LDA against r²SCAN+rVV10": {"on_each_member's_sign": {"agree": 2, "disagree": 0}, "on_each_pair's_order": {"agree": 1, "disagree": 0}, "mean_difference": -0.39, "mean_absolute_difference_as_percent_of_the_mean_size": 16.0, "mean_absolute_difference_in_changes_between_members_as_percent_of_their_mean_size": 9.8}, "RPBE against r²SCAN+rVV10": {"on_each_member's_sign": {"agree": 2, "disagree": 0}, "on_each_pair's_order": {"agree": 1, "disagree": 0}, "mean_difference": -0.265, "mean_absolute_difference_as_percent_of_the_mean_size": 10.8, "mean_absolute_difference_in_changes_between_members_as_percent_of_their_mean_size": 8.2}, "TASK against r²SCAN+rVV10": {"on_each_member's_sign": {"agree": 2, "disagree": 0}, "on_each_pair's_order": {"agree": 1, "disagree": 0}, "mean_difference": 0.445, "mean_absolute_difference_as_percent_of_the_mean_size": 18.2, "mean_absolute_difference_in_changes_between_members_as_percent_of_their_mean_size": 4.9}}}, {"quantity": "the upward polarisation in the film's middle, as a share of the bulk's at the same strain, after relaxing from the upward state", "methods_and_checks": ["Each is a shorted, periodic stack at 0 K, relaxed in r²SCAN+rVV10 in VASP from one domain, with interfaces that the learned potential PET-MAD proposed. The other methods are single points on that structure. The electrodes are strained onto the film, by amounts and in cells that can differ between members. An alloy is one ordered arrangement. A stack with an electrode of pure Fe, Co or Ni has collinear spin, and any other has no spin, even if it's magnetic. The barriers' changes on switching also miss our mark. Eight are a mean of 0.7 eV (130%) from measured ones, which is worse than guessing no change. SrRuO₃'s screening length on BaTiO₃ is 2.1 and 3.4 times two measured ones. An electrode twice as thick moved two stacks' changes by 0.05 eV (14 and 10%). Faces of nearly the same energy can have very different barriers, and the search can miss a lower one. Between HfO₂, Hf₀.₅Zr₀.₅O₂ and ZrO₂ on one electrode, beyond the usual shift between those films, 30% of the barriers differed by over 0.25 eV (14% of their mean), and the worst by 2.5 eV, which can reverse the change on switching. So such a difference may come from the face that was found, and not from the film or electrode."], "members": [{"member": "(001), 8 cation planes thick", "note": "Its cell has 79 Å², with an electrode strained by up to 7%. The film is reconstructed at the face that the polarisation points towards, which can move a barrier by several tenths of an eV.", "r²SCAN+rVV10": 1.06}, {"member": "(111), 6 cation planes thick", "note": "Its cell has 45 Å², with an electrode strained by up to 2%.", "r²SCAN+rVV10": 1.06}]}, {"quantity": "the top electrode's electron barrier with the polarisation pointing away from it, less that with it pointing towards it, in eV", "methods_and_checks": ["Each is a shorted, periodic stack at 0 K, relaxed in r²SCAN+rVV10 in VASP from one domain, with interfaces that the learned potential PET-MAD proposed. The other methods are single points on that structure. The electrodes are strained onto the film, by amounts and in cells that can differ between members. An alloy is one ordered arrangement. A stack with an electrode of pure Fe, Co or Ni has collinear spin, and any other has no spin, even if it's magnetic. A barrier is the distance from the Fermi level to the film's band edge, extrapolated to its outermost cations along the straight line of the electrostatic potential at its middle's atoms, whose slope is the field. In a polar (001) fluorite that line is fitted with a tail from each face, which falls to 31% a plane, so its field is the one that the middle would have without the faces' distortions. A cubic electrode on a perovskite starts from one registry in both polarities, and otherwise each polarity has its own lowest interfaces. A change in their bonding can outweigh the imperfect screening, and reverse the sign. The barriers' changes on switching also miss our mark. Eight are a mean of 0.7 eV (130%) from measured ones, which is worse than guessing no change. SrRuO₃'s screening length on BaTiO₃ is 2.1 and 3.4 times two measured ones. An electrode twice as thick moved two stacks' changes by 0.05 eV (14 and 10%). Faces of nearly the same energy can have very different barriers, and the search can miss a lower one. Between HfO₂, Hf₀.₅Zr₀.₅O₂ and ZrO₂ on one electrode, beyond the usual shift between those films, 30% of the barriers differed by over 0.25 eV (14% of their mean), and the worst by 2.5 eV, which can reverse the change on switching. So such a difference may come from the face that was found, and not from the film or electrode."], "members": [{"member": "(001), 8 cation planes thick", "note": "Its cell has 79 Å², with an electrode strained by up to 7%. The film is reconstructed at the face that the polarisation points towards, which can move a barrier by several tenths of an eV.", "r²SCAN+rVV10": -0.45, "PBEsol": -0.44, "LDA": -0.43, "RPBE": -0.45, "TASK": -0.49}, {"member": "(111), 6 cation planes thick", "note": "Its cell has 45 Å², with an electrode strained by up to 2%.", "r²SCAN+rVV10": -0.14, "PBEsol": -0.13, "LDA": -0.12, "RPBE": -0.14, "TASK": -0.14}], "agreement": {"margin": 0.05, "all methods": {"on_each_member's_sign": {"agree": 2, "disagree": 0}, "on_each_pair's_order": {"agree": 1, "disagree": 0}}, "PBEsol against r²SCAN+rVV10": {"on_each_member's_sign": {"agree": 2, "disagree": 0}, "on_each_pair's_order": {"agree": 1, "disagree": 0}, "mean_difference": 0.01, "mean_absolute_difference_as_percent_of_the_mean_size": 3.4, "mean_absolute_difference_in_changes_between_members_as_percent_of_their_mean_size": 0.0}, "LDA against r²SCAN+rVV10": {"on_each_member's_sign": {"agree": 2, "disagree": 0}, "on_each_pair's_order": {"agree": 1, "disagree": 0}, "mean_difference": 0.02, "mean_absolute_difference_as_percent_of_the_mean_size": 6.8, "mean_absolute_difference_in_changes_between_members_as_percent_of_their_mean_size": 0.0}, "RPBE against r²SCAN+rVV10": {"on_each_member's_sign": {"agree": 2, "disagree": 0}, "on_each_pair's_order": {"agree": 1, "disagree": 0}, "mean_difference": 0.0, "mean_absolute_difference_as_percent_of_the_mean_size": 0.0, "mean_absolute_difference_in_changes_between_members_as_percent_of_their_mean_size": 0.0}, "TASK against r²SCAN+rVV10": {"on_each_member's_sign": {"agree": 2, "disagree": 0}, "on_each_pair's_order": {"agree": 1, "disagree": 0}, "mean_difference": -0.02, "mean_absolute_difference_as_percent_of_the_mean_size": 6.8, "mean_absolute_difference_in_changes_between_members_as_percent_of_their_mean_size": 12.9}}}, {"quantity": "the top electrode's effective screening length, in Å", "methods_and_checks": ["Each is a shorted, periodic stack at 0 K, relaxed in r²SCAN+rVV10 in VASP from one domain, with interfaces that the learned potential PET-MAD proposed. The other methods are single points on that structure. The electrodes are strained onto the film, by amounts and in cells that can differ between members. An alloy is one ordered arrangement. A stack with an electrode of pure Fe, Co or Ni has collinear spin, and any other has no spin, even if it's magnetic. A barrier is the distance from the Fermi level to the film's band edge, extrapolated to its outermost cations along the straight line of the electrostatic potential at its middle's atoms, whose slope is the field. In a polar (001) fluorite that line is fitted with a tail from each face, which falls to 31% a plane, so its field is the one that the middle would have without the faces' distortions. The effective screening length is ε₀ times the barrier's change on switching, over the displacement field's. A cubic electrode on a perovskite starts from one registry in both polarities, and otherwise each polarity has its own lowest interfaces. A change in their bonding can outweigh the imperfect screening, and reverse the sign. The barriers' changes on switching also miss our mark. Eight are a mean of 0.7 eV (130%) from measured ones, which is worse than guessing no change. SrRuO₃'s screening length on BaTiO₃ is 2.1 and 3.4 times two measured ones. An electrode twice as thick moved two stacks' changes by 0.05 eV (14 and 10%). Faces of nearly the same energy can have very different barriers, and the search can miss a lower one. Between HfO₂, Hf₀.₅Zr₀.₅O₂ and ZrO₂ on one electrode, beyond the usual shift between those films, 30% of the barriers differed by over 0.25 eV (14% of their mean), and the worst by 2.5 eV, which can reverse the change on switching. So such a difference may come from the face that was found, and not from the film or electrode."], "members": [{"member": "(001), 8 cation planes thick", "note": "Its cell has 79 Å², with an electrode strained by up to 7%. The film is reconstructed at the face that the polarisation points towards, which can move a barrier by several tenths of an eV.", "r²SCAN+rVV10": -0.034}, {"member": "(111), 6 cation planes thick", "note": "Its cell has 45 Å², with an electrode strained by up to 2%.", "r²SCAN+rVV10": -0.018}]}, {"quantity": "the field along the polarisation, in MV/cm", "methods_and_checks": ["Each is a shorted, periodic stack at 0 K, relaxed in r²SCAN+rVV10 in VASP from one domain, with interfaces that the learned potential PET-MAD proposed. The other methods are single points on that structure. The electrodes are strained onto the film, by amounts and in cells that can differ between members. An alloy is one ordered arrangement. A stack with an electrode of pure Fe, Co or Ni has collinear spin, and any other has no spin, even if it's magnetic. A barrier is the distance from the Fermi level to the film's band edge, extrapolated to its outermost cations along the straight line of the electrostatic potential at its middle's atoms, whose slope is the field. In a polar (001) fluorite that line is fitted with a tail from each face, which falls to 31% a plane, so its field is the one that the middle would have without the faces' distortions. A cubic electrode on a perovskite starts from one registry in both polarities, and otherwise each polarity has its own lowest interfaces. A change in their bonding can outweigh the imperfect screening, and reverse the sign. The barriers' changes on switching also miss our mark. Eight are a mean of 0.7 eV (130%) from measured ones, which is worse than guessing no change. SrRuO₃'s screening length on BaTiO₃ is 2.1 and 3.4 times two measured ones. An electrode twice as thick moved two stacks' changes by 0.05 eV (14 and 10%). Faces of nearly the same energy can have very different barriers, and the search can miss a lower one. Between HfO₂, Hf₀.₅Zr₀.₅O₂ and ZrO₂ on one electrode, beyond the usual shift between those films, 30% of the barriers differed by over 0.25 eV (14% of their mean), and the worst by 2.5 eV, which can reverse the change on switching. So such a difference may come from the face that was found, and not from the film or electrode."], "members": [{"member": "(001), 8 cation planes thick", "note": "Its cell has 79 Å², with an electrode strained by up to 7%. The film is reconstructed at the face that the polarisation points towards, which can move a barrier by several tenths of an eV.", "r²SCAN+rVV10": 2.57, "PBEsol": 2.51, "LDA": 2.45, "RPBE": 2.59, "TASK": 2.79}, {"member": "(111), 6 cation planes thick", "note": "Its cell has 45 Å², with an electrode strained by up to 2%.", "r²SCAN+rVV10": 0.96, "PBEsol": 0.87, "LDA": 0.85, "RPBE": 0.93, "TASK": 0.96}], "agreement": {"margin": 0.3, "all methods": {"on_each_member's_sign": {"agree": 2, "disagree": 0}, "on_each_pair's_order": {"agree": 1, "disagree": 0}}, "PBEsol against r²SCAN+rVV10": {"on_each_member's_sign": {"agree": 2, "disagree": 0}, "on_each_pair's_order": {"agree": 1, "disagree": 0}, "mean_difference": -0.075, "mean_absolute_difference_as_percent_of_the_mean_size": 4.2, "mean_absolute_difference_in_changes_between_members_as_percent_of_their_mean_size": 1.9}, "LDA against r²SCAN+rVV10": {"on_each_member's_sign": {"agree": 2, "disagree": 0}, "on_each_pair's_order": {"agree": 1, "disagree": 0}, "mean_difference": -0.115, "mean_absolute_difference_as_percent_of_the_mean_size": 6.5, "mean_absolute_difference_in_changes_between_members_as_percent_of_their_mean_size": 0.6}, "RPBE against r²SCAN+rVV10": {"on_each_member's_sign": {"agree": 2, "disagree": 0}, "on_each_pair's_order": {"agree": 1, "disagree": 0}, "mean_difference": -0.005, "mean_absolute_difference_as_percent_of_the_mean_size": 1.4, "mean_absolute_difference_in_changes_between_members_as_percent_of_their_mean_size": 3.1}, "TASK against r²SCAN+rVV10": {"on_each_member's_sign": {"agree": 2, "disagree": 0}, "on_each_pair's_order": {"agree": 1, "disagree": 0}, "mean_difference": 0.11, "mean_absolute_difference_as_percent_of_the_mean_size": 6.2, "mean_absolute_difference_in_changes_between_members_as_percent_of_their_mean_size": 13.7}}}]}